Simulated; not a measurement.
{"formula": "NiCu3Al2", "space_group": "Cmmm", "property": "orbital make-up of the electronic states", "method": {"name": "r²SCAN, with Löwdin's projections of the states", "program": "our DFT code", "known_error": "In our tests on 61 crystals, our DFT code and VASP agreed within 0.05 eV on a centre and 1 point on a share nine times in ten, but another choice of orbitals often changes a share by 10 to 60% of itself, and typically moves a centre by 0.1 eV, or by 0.3 for an early metal's d and 0.7 for a metal's p."}, "notes": ["Our DFT code projects the states on free atoms' orbitals, made orthogonal by Löwdin's method, and our own script averages over energy, so counts and shares are approximate.", "A shell's centre is the mean energy of the middle 80% of its filled states, over all its element's atoms, and its marks are the means around their 10% and 90% points. Its count includes its share of the bonds, so a formally empty shell has one too.", "Energies are from the Fermi level, and states are counted down to −12 eV, or −17 for Al 3p. A shell may have gaps between its marks, so its centre is a mean and needn't be a level. Weight in a distant band can pull a mark far out, and the centre too.", "Densities of states are of both spins, and are converged to about 5%, except beside narrow peaks and in dips. Those at the Fermi level are averaged over about 0.1 eV, so beside a steep edge they take in its tail.", "The rest of the states lies in shells that aren't named, such as most elements' outer s, or in no orbital, as between the atoms. Most metals' empty p shells aren't projected on, so their neighbours' counts and shares take in part of that weight."], "structure": {"cell": {"a": 3.828, "b": 11.252, "c": 3.368}, "sites": [["Ni", "2a", 0, 0, 0], ["Cu", "2c", 0.5, 0, 0.5], ["Cu", "4i", 0, 0.3324, 0], ["Al", "4j", 0, 0.1561, 0.5]], "relaxed_in": "r²SCAN", "starting_structure": "a calculated one from the Alexandria database"}, "values": {"filled_shells": {"Ni 3d": {"electrons_per_atom": 9.0, "centre_eV": -1.89, "lower_mark_eV": -3.9, "upper_mark_eV": -0.8}, "Cu 3d": {"electrons_per_atom": 9.7, "centre_eV": -3.67, "lower_mark_eV": -4.9, "upper_mark_eV": -2.3}, "Al 3p": {"electrons_per_atom": 2.6, "centre_eV": -4.33, "lower_mark_eV": -8.1, "upper_mark_eV": -0.8}}, "states_at_the_fermi_level_per_eV_per_atom": 0.34, "mean_states_per_eV_per_atom_in_ranges_from_the_fermi_level": {"−1.5 to 0 eV": 0.61, "−0.3 to 0 eV": 0.38, "0 to 0.3 eV": 0.32, "0 to 1.5 eV": 0.24}, "shares_at_the_fermi_level_percent": {"Al 3p": 35, "Ni 3d": 26, "Cu 3d": 16, "the rest": 23}, "states_at_the_fermi_level_per_eV_per_atom_of_its_element": {"Ni 3d": 0.53, "Cu 3d": 0.11, "Al 3p": 0.36}}, "ground_state": {"method": "r²SCAN", "program": "our DFT code", "energy_above_hull_meV_per_atom": 88, "magnetic_order": "none"}, "notes_on_the_results": {"notes": ["Within 1.5 eV of the Fermi level the density of states, per eV and atom and averaged over about 0.1 eV, is highest (1.22) at the lower end of that range. Within 1.5 eV of the Fermi level it is lowest (0.17) at +1.15 eV."]}, "run_times": {"this_property": ["Our DFT code, r²SCAN single point with density of states (6 atoms, 1,100 k-points, 6,480-point k-mesh for the density of states): 19 s on 16 vCPUs (AMD EPYC)."]}}